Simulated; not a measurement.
{"series": "Capture at the (-2/-3) level of v_Al in wurtzite AlN, alone and with a neighbouring defect", "what_changes": "the neighbour", "about": "These values are gathered from the members' own records, and the series may have further members that aren't given here. A pair of members is compared in the methods that have both. The methods disagree on it if two put it in opposite orders, each by more than any stated margin, and it's otherwise too close to tell if one is within that margin. Signs are counted likewise. A percentage is null where the mean size is within the margin. Agreement between methods doesn't show that they're right.", "quantities": [{"quantity": "the level above the valence band, in eV", "methods_and_checks": ["DFT, in supercells of 120 to 224 sites, with the screened hybrid HSE06, r²SCAN with 1/ε∞ of exact exchange (DD-r²SCAN), the middle-range hybrid HISS and plain r²SCAN. Each has its own band edges and its own curves, along the line between the two charges' minima. A small v is a vacancy. HSE06's levels passed their lab check, missing 55 measured ones, mostly in Si, Ge and GaN, by 0.13 eV on average (10% of the gap), while HISS's and r²SCAN's failed it. HSE06's differences within a host missed by 0.14 eV, nearly their own mean size, its only three in oxides were about 0.4 eV too shallow, and no gate oxide or silicon nitride was checked."], "members": [{"member": "v_Al", "note": "Its own record has further notes.", "HSE06": 2.8, "DD-r²SCAN": 3.38, "HISS": 3.33, "r²SCAN": 2.32}, {"member": "Be_Al–v_Al", "note": "Its own record has further notes.", "HSE06": 2.82, "DD-r²SCAN": 3.39, "HISS": 3.34, "r²SCAN": 2.35}, {"member": "B_Al–v_Al", "HSE06": 3.04, "DD-r²SCAN": 3.59, "HISS": 3.58, "r²SCAN": 2.53}, {"member": "C_N–v_Al", "note": "Its own record has further notes.", "HSE06": 3.1, "DD-r²SCAN": 3.46, "HISS": 3.52, "r²SCAN": 2.56}, {"member": "Mg_Al–v_Al", "note": "Its own record has further notes.", "HSE06": 2.88, "DD-r²SCAN": 3.45, "HISS": 3.4, "r²SCAN": 2.39}, {"member": "Ca_Al–v_Al", "note": "Its own record has further notes.", "HSE06": 2.62, "DD-r²SCAN": 3.18, "HISS": 3.13, "r²SCAN": 2.14}, {"member": "Sc_Al–v_Al", "note": "Its own record has further notes.", "HSE06": 2.75, "DD-r²SCAN": 3.33, "HISS": 3.27, "r²SCAN": 2.27}, {"member": "Zn_Al–v_Al", "note": "Its own record has further notes.", "HSE06": 2.95, "DD-r²SCAN": 3.53, "HISS": 3.47}, {"member": "Ga_Al–v_Al", "note": "Its own record has further notes.", "HSE06": 2.84, "DD-r²SCAN": 3.41, "HISS": 3.36, "r²SCAN": 2.38}]}, {"quantity": "the mean of the two charges' relaxation energies, in eV", "methods_and_checks": ["DFT, in supercells of 120 to 224 sites, with the screened hybrid HSE06, r²SCAN with 1/ε∞ of exact exchange (DD-r²SCAN), the middle-range hybrid HISS and plain r²SCAN. Each has its own band edges and its own curves, along the line between the two charges' minima. A small v is a vacancy. These missed their lab check: 20 in HSE06, mostly in GaN, were too large by 0.17 eV on average (53% of their mean), as an offset and not a factor, though changes within a host were good to 28%."], "members": [{"member": "v_Al", "note": "Its own record has further notes.", "HSE06": 0.74, "DD-r²SCAN": 0.86, "HISS": 0.91, "r²SCAN": 0.57}, {"member": "Be_Al–v_Al", "note": "Its own record has further notes. In HSE06, DD-r²SCAN, HISS and r²SCAN Be_Al–v_Al(-3) changes its electronic state on the way to the conduction band, probably as its remaining hole hops to the carrier's atom.", "HSE06": 0.76, "DD-r²SCAN": 0.85, "HISS": 0.91, "r²SCAN": 0.58}, {"member": "B_Al–v_Al", "HSE06": 0.84, "DD-r²SCAN": 0.93, "HISS": 0.97, "r²SCAN": 0.69}, {"member": "C_N–v_Al", "note": "Its own record has further notes.", "HSE06": 0.63, "DD-r²SCAN": 0.68, "HISS": 0.74, "r²SCAN": 0.54}, {"member": "Mg_Al–v_Al", "note": "Its own record has further notes.", "HSE06": 0.74, "DD-r²SCAN": 0.83, "HISS": 0.9, "r²SCAN": 0.57}, {"member": "Ca_Al–v_Al", "note": "Its own record has further notes.", "HSE06": 0.71, "DD-r²SCAN": 0.81, "HISS": 0.89, "r²SCAN": 0.54}, {"member": "Sc_Al–v_Al", "note": "Its own record has further notes.", "HSE06": 0.78, "DD-r²SCAN": 0.88, "HISS": 0.93, "r²SCAN": 0.62}, {"member": "Zn_Al–v_Al", "note": "Its own record has further notes.", "HSE06": 0.74, "DD-r²SCAN": 0.82, "HISS": 0.88, "r²SCAN": 0.58}, {"member": "Ga_Al–v_Al", "note": "Its own record has further notes.", "HSE06": 0.74, "DD-r²SCAN": 0.83, "HISS": 0.88, "r²SCAN": 0.58}], "agreement": {"margin": 0.03, "all methods": {"on_each_member's_sign": {"agree": 9, "disagree": 0}, "on_each_pair's_order": {"agree": 15, "disagree": 0, "too_close_to_tell": 21}}, "DD-r²SCAN against HSE06": {"on_each_member's_sign": {"agree": 9, "disagree": 0}, "on_each_pair's_order": {"agree": 20, "disagree": 0, "too_close_to_tell": 16}, "mean_difference": 0.09, "mean_absolute_difference_as_percent_of_the_mean_size": 12.1, "mean_absolute_difference_in_changes_between_members_as_percent_of_their_mean_size": 33.0}, "HISS against HSE06": {"on_each_member's_sign": {"agree": 9, "disagree": 0}, "on_each_pair's_order": {"agree": 18, "disagree": 0, "too_close_to_tell": 18}, "mean_difference": 0.148, "mean_absolute_difference_as_percent_of_the_mean_size": 19.9, "mean_absolute_difference_in_changes_between_members_as_percent_of_their_mean_size": 41.3}, "r²SCAN against HSE06": {"on_each_member's_sign": {"agree": 9, "disagree": 0}, "on_each_pair's_order": {"agree": 18, "disagree": 0, "too_close_to_tell": 18}, "mean_difference": -0.157, "mean_absolute_difference_as_percent_of_the_mean_size": 21.1, "mean_absolute_difference_in_changes_between_members_as_percent_of_their_mean_size": 41.3}}}, {"quantity": "the classical barrier to capturing an electron, in eV, where the level is in the gap and the curves give one under 2.5", "methods_and_checks": ["DFT, in supercells of 120 to 224 sites, with the screened hybrid HSE06, r²SCAN with 1/ε∞ of exact exchange (DD-r²SCAN), the middle-range hybrid HISS and plain r²SCAN. Each has its own band edges and its own curves, along the line between the two charges' minima. A small v is a vacancy. These missed their lab check: half of 16 in HSE06 were 0.12 to 2.3 eV where the measured activation energy is under 0.09, so a high one doesn't show that the real capture is slow."], "members": [{"member": "v_Al", "note": "Its own record has further notes."}, {"member": "Be_Al–v_Al", "note": "Its own record has further notes. HSE06's, DD-r²SCAN's and HISS's rest on an extended curve. In HSE06, DD-r²SCAN and HISS Be_Al–v_Al(-3) changes its electronic state on the way to the conduction band, probably as its remaining hole hops to the carrier's atom.", "HSE06": 1.2, "DD-r²SCAN": 1.74, "HISS": 1.53}, {"member": "B_Al–v_Al"}, {"member": "C_N–v_Al", "note": "Its own record has further notes."}, {"member": "Mg_Al–v_Al", "note": "Its own record has further notes. HSE06's, DD-r²SCAN's, HISS's and r²SCAN's rest on an extended curve."}, {"member": "Ca_Al–v_Al", "note": "Its own record has further notes. HSE06's, DD-r²SCAN's, HISS's and r²SCAN's rest on an extended curve."}, {"member": "Sc_Al–v_Al", "note": "Its own record has further notes."}, {"member": "Zn_Al–v_Al", "note": "Its own record has further notes. HSE06's, DD-r²SCAN's and HISS's rest on an extended curve."}, {"member": "Ga_Al–v_Al", "note": "Its own record has further notes."}]}, {"quantity": "the classical barrier to capturing a hole, in eV, where the level is in the gap and the curves give one under 2.5", "methods_and_checks": ["DFT, in supercells of 120 to 224 sites, with the screened hybrid HSE06, r²SCAN with 1/ε∞ of exact exchange (DD-r²SCAN), the middle-range hybrid HISS and plain r²SCAN. Each has its own band edges and its own curves, along the line between the two charges' minima. A small v is a vacancy. These missed their lab check: half of 16 in HSE06 were 0.12 to 2.3 eV where the measured activation energy is under 0.09, so a high one doesn't show that the real capture is slow."], "members": [{"member": "v_Al", "note": "Its own record has further notes. HSE06's and HISS's rest on an extended curve."}, {"member": "Be_Al–v_Al", "note": "Its own record has further notes. HSE06's and HISS's rest on an extended curve."}, {"member": "B_Al–v_Al", "note": "HSE06's is not found, as too few points count. DD-r²SCAN's and HISS's rest on an extended curve."}, {"member": "C_N–v_Al", "note": "Its own record has further notes. HSE06's is over 2.5."}, {"member": "Mg_Al–v_Al", "note": "Its own record has further notes. HSE06's is not found, as too few points count. HISS's rests on an extended curve."}, {"member": "Ca_Al–v_Al", "note": "Its own record has further notes. HSE06's, DD-r²SCAN's and HISS's rest on an extended curve."}, {"member": "Sc_Al–v_Al", "note": "Its own record has further notes. HSE06's is 1.5 to over 2.5, by where the extension begins. HISS's rests on an extended curve. In HSE06 the range of the hole's barrier includes an extension from a point at which two orbitals seem to mix, which tends to be too high."}, {"member": "Zn_Al–v_Al", "note": "Its own record has further notes. HSE06's is over 2.5. HISS's rests on an extended curve."}, {"member": "Ga_Al–v_Al", "note": "Its own record has further notes. HSE06's is not found, as too few points count. HISS's rests on an extended curve."}]}]}